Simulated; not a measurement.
{"formula": "Zr6PtZn", "space_group": "I4/mmm", "property": "Bader charges", "method": {"name": "r²SCAN, with Bader's analysis of the density", "program": "our DFT code", "known_error": "In our tests on over 100 crystals, our DFT code's and VASP's mean charges of an element differed by 0.01 e in the median, and by about 0.3 e at most, in perchlorates, where our DFT code's match a calculation with all the electrons."}, "notes": ["Sites are numbered by element in the order of the structure's list, and are given only where an element's atoms differ by 0.05 e or more.", "A Bader charge is not an oxidation state: in a salt it's usually smaller, and in an alloy it also counts how the atoms share the space.", "Our own script averages the atoms' charges, and gives any maximum of the density on a bond between two like atoms of a non-metal or metalloid to those atoms.", "Electrons between the atoms, as in an electride, count as an atom's unless the density has a maximum there.", "The values leave out spin–orbit coupling."], "structure": {"cell": {"a": 4.521, "c": 16.362}, "sites": [["Zr", "4e", 0, 0, 0.2509], ["Zr", "8g", 0, 0.5, 0.1123], ["Pt", "2a", 0, 0, 0], ["Zn", "2b", 0, 0, 0.5]], "relaxed_in": "r²SCAN", "starting_structure": "a calculated one from the Alexandria database"}, "values": {"mean_charges_e": {"Zr": 0.48, "Pt": -2.04, "Zn": -0.84}, "charges_of_unlike_sites_e": {"Zr1": 0.32, "Zr2": 0.56}, "mean_basin_volumes_Å3": {"Zr": 20.2, "Pt": 26.9, "Zn": 19.0}}, "ground_state": {"method": "r²SCAN", "program": "our DFT code", "energy_above_hull_meV_per_atom": 57, "magnetic_order": "none"}, "run_times": {"this_property": ["Our DFT code, r²SCAN single point with Bader charges (8 atoms, 512 k-points): 17 s on 4 vCPUs (AMD EPYC)."]}}